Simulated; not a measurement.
{"formula": "CrOF", "space_group": "Pmmn", "property": "one free layer's structure and bands, and the energy to peel it off the crystal", "method": {"name": "r²SCAN+U+rVV10 (U = 1 eV on Cr), with HSE06 for the gap that is marked so", "program": "dft", "known_error": "Layers with moments or a Hubbard U are all but untested against measurement, and in our tests of r²SCAN+rVV10 on others its exfoliation energies lay within the wide scatter of measurements for three crystals and 35% under the one measurement for a fourth, the gaps of 11 monolayers were on average a fifth narrower than tunnelling spectra give on a substrate (which itself narrows them), and the ionisation energies of three dichalcogenides were within 0.15 eV of the usual values on a substrate, so that with the narrow gaps their affinities came out 0.4 to 0.6 eV too large, while wide-gap BN's ionisation energy was 1.5 eV too small. Those tests were all without HSE06."}, "notes": ["The layer's gap and levels depend on the Hubbard U, and on the program: in our tests on three such layers, two programs' gaps differed by 0.03 to 0.5 eV.", "The layer's values leave out spin–orbit coupling.", "The free layer keeps the order of spins that it has within the crystal, though the crystal as a whole is antiferromagnetic, and no other was tried.", "The shortest contact between the crystal's layers is F–F.", "The layer was relaxed with about 14 Å of vacuum between its images, keeping its symmetry, and wasn't tested for distortions or unstable vibrations. Its cell is converged to about 0.3% by its stress, with any steps made between relaxations in fixed cells.", "The space group and the ground state are the bulk crystal's, as are the sizes of the errors in the later notes, though their warnings about the method hold for the layer too.", "The remaining notes are on the crystal's structure and ground state.", "In our tests on oxides, the gap in r²SCAN with a U missed measured ones by 0.5 eV on average, and was about as often too wide as too narrow.", "r²SCAN+U+rVV10 can choose the wrong magnetic order, or give one to a crystal that really has none."], "caution": "Some of these results are doubtful; see the notes after them.", "structure": {"free_layer": {"layer_group_in_its_standard_setting": "pmmn", "cell": {"a": 2.976, "b": 3.881, "gamma": 90.0}, "columns": ["element", "x", "y", "height_Å", "moment_within_its_sphere_μB"], "atoms": [["Cr", 0.75, 0.75, -0.859, 2.44], ["Cr", 0.25, 0.25, 0.859, 2.44], ["O", 0.75, 0.25, -0.465, 0.0], ["O", 0.25, 0.75, 0.465, 0.0], ["F", 0.25, 0.75, -2.097, 0.04], ["F", 0.75, 0.25, 2.097, 0.04]], "relaxed_in": "r²SCAN+U+rVV10 (U = 1 eV on Cr)"}, "bulk_crystal": {"origin_choice": 2, "cell": {"a": 2.993, "b": 3.878, "c": 5.535}, "sites": [["Cr", "2a", 0.25, 0.25, 0.1555], ["O", "2b", 0.25, 0.75, 0.0819], ["F", "2b", 0.25, 0.75, 0.6213]], "relaxed_in": "r²SCAN+U+rVV10 (U = 1 eV on Cr)", "starting_structure": "a calculated one from the Materials Project"}}, "values": {"exfoliation_energy_meV_per_Å2": 26.7, "exfoliation_energy_meV_per_atom": 52, "layer_band_gap_eV": 2.47, "layer_gap_is_direct": true, "layer_valence_top_at": "Γ", "layer_conduction_bottom_at": "Γ", "layer_band_gap_hse06_eV": 4.11, "layer_ionisation_energy_eV": 7.39, "layer_electron_affinity_eV": 4.92, "layer_magnetic_order": "ferromagnetic", "layer_net_moment_μB_per_formula_unit": 3.0, "layer_thickness_between_outermost_nuclei_Å": 4.19, "layer_strain_when_freed_percent": {"least": -0.6, "greatest": 0.1}, "layer_spacing_in_the_crystal_Å": 5.54, "shortest_contact_between_layers_Å": 2.79}, "ground_state": {"method": "r²SCAN+U+rVV10", "program": "dft", "energy_above_hull_meV_per_atom": 43, "magnetic_order": "antiferromagnetic"}, "notes_on_the_results": {"notes": ["Where the edges lie is less sure than the gap, since other valleys may come close.", "In HSE06, by the DFT code, at the same positions and without spin–orbit coupling, the layer's gap is 4.11 eV. The crystal's gap in HSE06 is 4.08 eV.", "The remaining notes are on the crystal's structure and ground state.", "An estimate puts this formula's other structure higher. It rests on a stored DFT result in the DFT code's r²SCAN+U, shifted by a fit to the scale of the DFT code's r²SCAN+U+rVV10. Only the shift depends on a structure that a learned potential relaxed."]}, "run_times": {"this_property": ["r²SCAN+U+rVV10 single point, 4 runs (spin-polarised): from 10 s (6 atoms, 48 k-points, cell with vacuum) to 21 s (12 atoms, 144 k-points) on 4 vCPUs (AMD EPYC), summing to 55 s.", "r²SCAN+U+rVV10 single point, 5 runs (12 atoms, 144 k-points, spin-polarised): 10 to 12 s each on 16 vCPUs (AMD EPYC), summing to 53 s.", "r²SCAN+U+rVV10 relaxation in a fixed cell, 4 runs (6 atoms, 48 k-points, spin-polarised, cell with vacuum): from 13 s to 20 s (both of those: 5 steps) on 4 vCPUs (AMD EPYC), summing to 64 s.", "r²SCAN+U+rVV10 single point with band energies (6 atoms, 48 k-points, bands at 76 k-points, spin-polarised, cell with vacuum): 11 s on 16 vCPUs (AMD EPYC).", "r²SCAN+U+rVV10 single point with band energies (6 atoms, 48 k-points, bands at 20 k-points, spin-polarised, cell with vacuum): 17 s on 4 vCPUs (AMD EPYC).", "HSE06 single point with band energies, 2 runs (spin-polarised): 17 s (6 atoms, 42 k-points, bands at 7 k-points) and 26 s (12 atoms, 72 k-points, bands at 4 k-points) on 16 vCPUs (AMD EPYC).", "Together these used 38 vCPU-minutes."]}}